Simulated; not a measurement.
{"formula": "Ge", "space_group": "Fd-3m", "property": "point defect", "of": {"defect": "Li on Ge's site"}, "method": {"name": "DD-RSH-CAM supercell at one k-point, with the atoms relaxed from where r²SCAN left them after a search in PBEsol, and corrected for its size, with r²SCAN's changes of energy in a larger supercell of 128 atoms", "program": "VASP 6.6.1, with our DFT code for the band gap and the permittivities, and pydefect 0.10.1 for the correction", "known_error": "This sort of defect wasn't checked systematically, but donors' levels deeper than 0.1 eV were 0.4 eV from measured ones on average, and anion vacancies' 0.2 eV; those tests had no larger supercell and no relaxation in the hybrid. This method failed a later check on impurities in Ge, which was that check's only host with a gap under 1 eV. It missed 3 of 7 measured levels, and we allowed at most a fifth. With each missed one put at a band edge, it was off by 30% of the gap on average, and a guess of mid-gap by 38%. That leaves out 23 more, which it hadn't settled or hadn't been run for."}, "notes": ["A shallow level's depth isn't the hybrid's own, since the model takes its mass and permittivity from the study in r²SCAN."], "caution": "Some of these results are doubtful; see the notes after them.", "structure": {"origin_choice": 2, "cell": {"a": 5.673}, "sites": [["Ge", "8a", 0.125, 0.125, 0.125]], "relaxed_in": "r²SCAN", "starting_structure": "a measured one from the Crystallography Open Database"}, "values": {"host_band_gap_eV": 0.69, "further_charges_may_be_stable": true}, "ground_state": {"method": "r²SCAN", "program": "our DFT code", "energy_above_hull_meV_per_atom": 0, "magnetic_order": "none"}, "notes_on_the_results": {"notes": ["Charges from −1 to −3 were calculated, in a supercell of 54 atoms whose images lie 12.0 Å apart. There, at one mean-value k-point, away from Γ, VASP relaxed ten defect structures with PBEsol, and then, with r²SCAN, the best at each charge that the defect held. A relaxation stops, often at its first step in the second functional, once it is predicted to gain under 4 meV more in the first or 8 meV in the second, and that gain is counted. One that runs out of steps may have up to 50 meV left. The size correction (after Kumagai and Oba) uses a static permittivity of 17.5. Across a direct gap of only 0.37 eV that permittivity may be too large, and so the correction too small.", "VASP then relaxed the perfect cell and three of the defect's structures in DD-RSH-CAM, on the same lattice. The perfect cell's atoms hardly moved. The valence-band top is the perfect cell's highest level, moved by r²SCAN's step from its k-point to the true top, and the gap of 0.7 eV is DD-RSH-CAM's by our DFT code. DD-RSH-CAM's share of exact exchange falls from 100% at short range to 6% at long range, which is the inverse of the crystal's electronic permittivity, and is half way between at 0.4 Å.", "A carrier is widely spread in the hybrid. In so small a cell its exchange with itself and the size correction then make its level too deep, so that isn't settled. In our tests such acceptors came out 0.15 to 0.35 eV deeper than measured.", "With r²SCAN, VASP also relaxed the states that are stable or nearly so in a larger supercell, of 128 atoms whose images lie 16.0 Å apart, and corrected them likewise. That changed their energies by +0.43 eV at −1, +0.33 eV at −2 and +0.13 eV at −3. DD-RSH-CAM wasn't run in that cell, and its energies at those charges are given the same changes. A still larger cell might move a level by up to as much again, either way.", "As the Fermi level rises through the gap, the defect's charge goes from 0 to −1, then −2, then −3. (0/−1) is shallow: no supercell had that charge, and a hydrogen-like model with a calculated band mass of 0.27 free-electron masses binds it by roughly 0.012 eV. (−1/−2) isn't settled, and came out 0.48 eV above the valence-band top and 0.20 eV below the conduction-band bottom. (−2/−3) isn't settled, and came out 0.50 eV above the valence-band top and 0.18 eV below the conduction-band bottom. No positive state was found to be stable in the gap.", "Counting from the valence-band top, the study from r²SCAN's energies, in HSE06's gap of 0.8 eV, has (0/−1) shallow, about 0.012 eV from the valence-band top by a hydrogen-like model; (−1/−2) at 0.34 eV; (−2/−3) at 0.40 eV. That puts (−1/−2) 0.43 eV and (−2/−3) 0.36 eV below HSE06's conduction-band bottom.", "At a charge of −3, it has 6 Ge at 2.46 to 2.76 Å, where Ge had 4 Ge at 2.46 Å (of which 1 Ge is now 3.48 Å away), and lies 1.9 Å off the site, and one Ge atom has moved 0.8 Å towards the defect's site. At a charge of −2, with one unpaired electron and 48% of the atoms' spin on seven Ge, it has 10 Ge at 2.60 to 3.17 Å, where Ge had 4 Ge at 2.46 Å, and lies 2.1 Å off the site, and one Ge atom has moved 1.4 Å towards the defect's site. At a charge of −1, it has 10 Ge at 2.60 to 3.16 Å, where Ge had 4 Ge at 2.46 Å, and lies 2.1 Å off the site, and one Ge atom has moved 1.4 Å towards the defect's site.", "The defect's own relaxation in DD-RSH-CAM gained 0.02 eV at −1, 0.01 eV at −2 and 0.11 eV at −3. At a charge of −1 and −2 a carrier has a wide orbital, which in so small a cell gains up to 0.10 eV too much by exchange with itself, so it may be bound that much less.", "The following capture's numbers are only for information, and aren't settled, since its level isn't. At a charge of −2 the defect can capture a hole from the valence-band top, which frees 0.48 eV. The atoms then move, by 1.3 amu^½ Å in mass-weighted distance, and give 0.06 eV to phonons, so the emission peaks at 0.42 eV. They relax too little within the cell for the phonons' energy to be told from noise, but by a classical estimate the band is 0.13 eV wide at half its height at 300 K. As it came, that energy is 29 meV, for a Huang–Rhys factor of 2.2, which is only for information. The two states' parabolas cross 0.71 eV up, which is the classical barrier to capture without light. Any error in DD-RSH-CAM's gap passes into these energies.", "No run was made at a charge of 0, so a deeper state there isn't ruled out. No run was made at a positive charge, since the search stops where PBEsol shows no level of the defect's own for more holes, so such a state isn't ruled out. That near the conduction-band bottom, and at so high a charge, (−1/−2) and (−2/−3) may not lie in the gap at all, given the error of the correction for the cell's size.", "At a charge of −2 and −1 it has moved so far that it is really an interstitial beside a vacancy. Only the nearest neighbours are listed, so longer bonds may be left out.", "The functionals r²SCAN, HSE06 and DD-RSH-CAM agree that this defect can turn negative (an acceptor level), and that it is stable at a charge of 0, −1, −2 and −3. A level counts here however deep it is, and needn't dope the crystal. Further charges may be stable in each. The one level that can be compared is (0/−1): r²SCAN, HSE06 and DD-RSH-CAM make it shallow by the same hydrogen-like model, and differ by under 1% of the gap. Levels that aren't settled in HSE06 or DD-RSH-CAM are left out of this comparison, and the functionals may differ more on those. These results aren't independent: each hybrid starts from r²SCAN's structures and spins and tries no other charge, and r²SCAN takes HSE06's band edges.", "Across a series of dopants on Ge's site in this crystal, r²SCAN, HSE06 and DD-RSH-CAM mostly agree on the trend of the levels that all three give as values. Among 17 dopants, 51 pairs of those levels have the same charges and lie at least 5% of the gap apart in some functional, and all three put 48 of these pairs in the same order. That leaves out any level that one of them doesn't settle, on which they may agree less. On whether a dopant can turn positive, negative, both or neither anywhere in the gap, they agree for 21 of the 24 whose stable charges all three give.", "The remaining notes are on the crystal's structure and ground state.", "In r²SCAN, a gap as narrow as this crystal's is often half the real one, or less."]}, "run_times": {"this_property": ["Our DFT code, r²SCAN DFPT permittivity and Born charges with their ground state (2 atoms, 9×9×9 k-mesh, further k-points of its own for the field's response): 17 s on 4 vCPUs (Intel Xeon).", "Our DFT code, RPA@r²SCAN dielectric matrix at one q-point with its ground state (2 atoms, 2×2×2 k-mesh, 410 empty bands, 150 eV screening cutoff): 4 s on 4 vCPUs (Intel Xeon).", "Our DFT code, DD-RSH-CAM single point (2 atoms, 7×7×7 k-mesh): 5 s on 16 vCPUs (AMD EPYC).", "Our DFT code, DD-RSH-CAM's screened stand-in single point with band energies (2 atoms, 7×7×7 k-mesh, bands at 3 k-points): 13 s on 16 vCPUs (AMD EPYC).", "Our DFT code, r²SCAN single point (2 atoms, 6×6×6 k-mesh): 4 s on 4 vCPUs (Intel Xeon).", "Our DFT code, HSE06 single point with band energies (2 atoms, 7×7×7 k-mesh, bands at 3 k-points): 10 s on 16 vCPUs (AMD EPYC).", "Our DFT code, r²SCAN single point with band energies (2 atoms, 7×7×7 k-mesh, bands at 4 k-points): 5 s on 4 vCPUs (Intel Xeon).", "Our DFT code, r²SCAN DFPT Γ-point phonons, permittivity and Born charges with their ground state (2 atoms, 9×9×9 k-mesh, further k-points of its own for the field's response): 20 s on 4 vCPUs (Intel Xeon).", "pydefect, finite-size charge corrections, 21 runs: 2 to 3 s each on 4 vCPUs (AMD EPYC), summing to 47 s.", "Its runs, timed or not, include those on the perfect crystal, and the semilocal search for the defect's structures."]}}